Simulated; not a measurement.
{"formula": "Y2Pt4Al3Ge", "space_group": "P-4m2", "property": "optical response and colour of a metal", "method": {"name": "r²SCAN", "program": "dft", "known_error": "In our tests on 21 metals, its reflectance near 633 nm missed the measured one by 4 percentage points in the median, but by 19 to 28 in copper, TiN and AuAl₂, and in an earlier test by 38 in VN."}, "notes": ["The spectrum is that of independent particles, without local fields or spin–orbit coupling. The free electrons' damping isn't calculated, but taken as 0.1 eV. The transitions between bands are smeared by 0.1 eV, and their lifetimes, which would smooth peaks and dips, are left out.", "A reflectance is a flat surface's at normal incidence, and the colour is that of its mirror reflection in daylight. They and ε are means over polarisations. The film is free-standing and has that mean ε, and the sunlight is AM1.5G. The sphere is far smaller than the wavelength, and a value for a range is a mean over photon energy.", "The lowest plasmon is taken as the first energy at which ε₁ rises through zero with an ε₂ under 2, or under 5 if that zero is sharp. The strongest peak of energy loss can lie far higher. Over 8 eV ε₁ often grazes zero, so the plasmon can be many eV wide, and another zero could have counted. Its energy hasn't been tested against measurement."], "values": {"unscreened_plasma_energy_of_free_electrons_eV": 3.86, "least_unscreened_plasma_energy_over_polarisations_eV": 2.16, "polarisation_of_plasmon_and_onset": "across c", "lowest_plasmon_eV": 16.35, "interband_onset_eV": null, "reflectance_percent": {"450 nm": 46, "550 nm": 50, "633 nm": 58, "650 nm": 60}, "permittivity_at_633_nm": {"ε1": -5.9, "ε2": 13}, "interband_ε2": {"0.5 eV": 78, "0.75 eV": 59, "1 eV": 46, "1.25 eV": 33, "1.5 eV": 22, "2 eV": 12, "3 eV": 9.5, "5 eV": 8.0}, "plasmonic_quality_−ε1/ε2_at_633_nm": 0.45, "colour_CIELAB": {"L*": 77, "a*": 1, "b*": 6, "C*": 6}, "sunlight_absorbed_by_an_opaque_piece_percent": 39, "daylight_through_a_10_nm_film_percent": 32, "width_of_hyperbolic_range_eV": 0.0, "absorption_of_a_small_sphere_in_water_um2_per_um3": {"400 to 700 nm": 22, "700 to 1350 nm": 5.3}, "mean_interband_ε2_from_800_to_2500_nm": 46}, "structure": {"cell": {"a": 4.15, "c": 10.535}, "sites": [["Y", "2g", 0, 0.5, 0.2558], ["Pt", "1a", 0, 0, 0], ["Pt", "1b", 0.5, 0.5, 0], ["Pt", "2g", 0, 0.5, 0.637], ["Al", "1c", 0.5, 0.5, 0.5], ["Al", "2g", 0, 0.5, 0.8677], ["Ge", "1d", 0, 0, 0.5]], "relaxed_in": "r²SCAN", "starting_structure": "a calculated one from the Alexandria database"}, "ground_state": {"method": "r²SCAN", "program": "dft", "energy_above_hull_meV_per_atom": 55, "magnetic_order": "none"}, "notes_on_the_results": {"notes": ["The free electrons' plasma energy is 3.86 eV (4.5 across c and 2.2 along c). The plasmon is given for light polarised across c, where the crystal conducts best. That polarisation's ε₁ first rises through zero at 2.12 eV, but with an ε₂ of 14 that is too damped to count as a plasmon. The lowest zero that is sharp, or has little loss, is the plasmon at 16.35 eV.", "Up to 8 eV, the mean ε₂ of the transitions between bands has a local peak of 10 at 4.4 eV. For light polarised across c, the ε₂ of the transitions between bands is already over 1 at 0.3 eV, the lowest energy that is looked at, so no onset is given. A clear window, in which it stays under 1 just above the plasmon, is looked for only where the plasmon lies under 5 eV.", "At 633 nm, by axis, ε is −3.3 + 14i across c and −11 + 11i along c. Depending on the polarisation, it reflects 53% across c and 69% along c, a contrast of 16 points.", "Between 0.5 and 5 eV, a small sphere of it in water absorbs with its most prominent peak at 3.57 eV, where its cross-section for each volume is 39 μm² per μm³ and ε is −0.69 + 7.0i for the polarisation that absorbs most. By 5 eV that cross-section has risen further, to 60. The sphere's plasmon needs ε₁ near −3.5 and a small ε₂.", "From 5.23 eV to 6.27 eV, ε₁ is negative for one polarisation and positive for another, and that is the widest of several such stretches. But to count as hyperbolic it has to be larger in size than ε₂ in both, and no such range is 0.05 eV wide. Within that stretch it comes nearest at 5.84 eV, where ε is 0.82 + 6.4i across c and −1.3 + 6.0i along c."]}, "run_times": {"this_property": ["r²SCAN single point with independent-particle optics (10 atoms, 324 k-points, 162-point k-mesh for the optics, 145 bands, k·p interpolation between the k-points): 97 s on 4 vCPUs (AMD EPYC)."]}}